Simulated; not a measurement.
{"formula": "Ag2CuAlO4", "space_group": "P2/m", "property": "band gap and magnetic moments under pressure", "method": {"name": "r²SCAN, from cells of slightly less and more volume with the shape and atoms relaxed, at 0 K", "program": "dft", "known_error": "In our tests of r²SCAN on nine mostly stiff crystals without moments, the gap's dE/d ln V was on average 1.0 eV from the measured one and its dE/dP 7 meV per GPa, though a soft crystal's error per GPa can be many times that, and those tests say nothing of a magnet's slopes."}, "notes": ["The remaining notes are on the crystal's structure and ground state.", "r²SCAN can choose the wrong magnetic order, or give one to a crystal that really has none."], "caution": "Some of these results are doubtful; see the notes after them.", "values": {"gap_slope_with_pressure_meV_per_GPa": 0.3, "gap_slope_with_log_volume_eV": -0.05, "least_direct_gap_slope_with_log_volume_eV": -0.25, "log_moment_slope_with_log_volume": 0.17, "hydrostatic_bulk_modulus_GPa": 159}, "structure": {"cell": {"a": 5.064, "b": 2.917, "c": 6.367, "beta": 105.37}, "sites": [["Ag", "1a", 0, 0, 0], ["Ag", "1e", 0.5, 0.5, 0], ["Cu", "1f", 0, 0.5, 0.5], ["Al", "1g", 0.5, 0, 0.5], ["O", "2m", 0.1261, 0, 0.3392], ["O", "2n", 0.3985, 0.5, 0.6597]], "relaxed_in": "r²SCAN", "starting_structure": "a calculated one, made by putting other elements into a structure from the Materials Project or the Crystallography Open Database and relaxing it with the learned potential PET-OMat"}, "ground_state": {"method": "r²SCAN", "program": "dft", "energy_above_hull_meV_per_atom": 0, "band_gap_eV": 0.53, "magnetic_order": "antiferromagnetic"}, "notes_on_the_results": {"notes": ["With 2% less and more volume (steps of 0.02 in ln V), and the shape and atoms relaxed, in the same magnetic order, the pressure changes by +3.32 and −3.03 GPa, which is a bulk modulus of 159 GPa. Each 1% of volume changes a by 0.40%, b by 0.40% and c by 0.22%, and the angles too.", "The r²SCAN gap changes by 0 meV when squeezed and by −2 meV when stretched, so dE/d ln V is −0.05 eV and dE/dP is 0.3 meV per GPa. The two sides differ, so that slope is rough.", "The least direct gap changes by +4 meV when squeezed and by −6 meV when stretched, so its dE/d ln V is −0.25 eV and its dE/dP is 1.6 meV per GPa.", "The integral of the spin density's size, which is 0.25 μB per atom, changes by −0.35% when squeezed and by +0.35% when stretched, so d ln m/d ln V is 0.17.", "A slope of under 1 eV in the volume is within the method's error, so even its sign is unsure.", "The remaining notes are on the crystal's structure and ground state.", "Without a U, the gap in r²SCAN of a compound with moments on an open d shell can be several times too narrow."]}, "run_times": {"this_property": ["r²SCAN relaxation in a fixed cell, 7 runs (16 atoms, 210 k-points, spin-polarised): from 18 s (1 step) to 42 s (4 steps) on 16 vCPUs (AMD EPYC), summing to 3.2 min.", "r²SCAN single point with band energies, 3 runs (16 atoms, 210 k-points, spin-polarised): from 11 s (bands at 56 k-points) to 21 s (bands at 74 k-points) on 16 vCPUs (AMD EPYC), summing to 51 s.", "Together these used 65 vCPU-minutes."]}}